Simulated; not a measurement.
{"formula": "NaSn(C2O4)F·H2O", "space_group": "P-1", "property": "Seebeck coefficient against doping and temperature", "of": {"carriers": "holes"}, "method": {"name": "Boltzmann equation at a constant relaxation time, on HSE06's bands with spin–orbit coupling, as our own script fitted them to its levels and r²SCAN's", "program": "The DFT code and BoltzTraP2 26.3.1", "known_error": "In our only tests with gaps over 1 eV in r²SCAN, on three oxides and TiCoSb, whose gaps reach 2.2 eV, it fell short of all 14 measured coefficients, typically by a third."}, "notes": ["BoltzTraP2 interpolated the bands from 243 k-points that symmetry leaves distinct, and misses further points near the edges by about 1 meV.", "Each mass is that of one parabolic band with as many holes and the same conductivity or Seebeck coefficient.", "While one sign of carrier conducts, the coefficient depends on how the relaxation time changes with energy, and not on its length. The second set of values has scattering in proportion to the density of states, which in doped crystals missed measurements by more, nearly always falling short, and sometimes had the wrong sign.", "The highest power factor is sought among the dopings of 10¹⁷ to 10²¹ per cm³ that give the coefficient the carriers' own sign, and leave the Fermi level within 0.5 eV of the gap.", "Doping only moves the Fermi level in the static crystal's bands, which is crude at 10²¹ per cm³. Phonon drag and polarons are left out, and whether the crystal can be so doped or so heated isn't calculated.", "The remaining notes are on the crystal's structure and ground state.", "The gap in r²SCAN+rVV10 is typically 20 to 30% too narrow, by our tests."], "caution": "Some of these results are doubtful; see the notes after them.", "structure": {"cell": {"a": 5.938, "b": 6.937, "c": 8.147, "alpha": 109.72, "beta": 108.01, "gamma": 97.42}, "sites": [["Na", "2i", 0.0843, 0.2576, 0.4847], ["Sn", "2i", 0.0822, 0.239, 0.9572], ["H", "2i", 0.3021, 0.7051, 0.8094], ["H", "2i", 0.369, 0.683, 0.633], ["C", "2i", 0.3711, 0.7765, 0.3585], ["C", "2i", 0.4756, 0.8154, 0.2168], ["O", "2i", 0.1432, 0.7642, 0.3197], ["O", "2i", 0.2492, 0.6235, 0.675], ["O", "2i", 0.2979, 0.1522, 0.7388], ["O", "2i", 0.322, 0.8082, 0.066], ["O", "2i", 0.4876, 0.2396, 0.5021], ["F", "2i", 0.0336, 0.0846, 0.1766]], "relaxed_in": "r²SCAN+rVV10", "starting_structure": "a measured one from the Crystallography Open Database"}, "values": {"net_doping_per_cm3": [1e+18, 1e+19, 1e+20, 1e+21], "seebeck_coefficient_microvolt_per_K": {"300 K": [616, 418, 226, 63], "600 K": [690, 492, 294, 105], "900 K": [724, 526, 327, 131]}, "seebeck_coefficient_with_scattering_by_density_of_states_microvolt_per_K": {"300 K": [560, 363, 179, 47], "600 K": [652, 454, 260, 81], "900 K": [696, 497, 300, 110]}, "seebeck_coefficient_by_axis_microvolt_per_K": {"best conducting": {"300 K": [616, 418, 226, 60], "600 K": [687, 489, 291, 99], "900 K": [719, 521, 322, 124]}, "second": {"300 K": [625, 428, 236, 72], "600 K": [703, 504, 307, 117], "900 K": [737, 539, 341, 144]}, "third": {"300 K": [564, 366, 170, 8], "600 K": [627, 428, 230, 46], "900 K": [668, 469, 272, 85]}}, "conductivity_over_relaxation_time_1e18_per_ohm_m_s": {"300 K": [0.013, 0.13, 1.2, 10], "600 K": [0.011, 0.11, 1.1, 9.1], "900 K": [0.0092, 0.092, 0.91, 7.8]}, "conductivity_over_relaxation_time_by_axis_1e18_per_ohm_m_s": {"best conducting": {"300 K": [0.024, 0.24, 2.4, 19], "600 K": [0.021, 0.2, 2.0, 17], "900 K": [0.017, 0.17, 1.7, 14]}, "second": {"300 K": [0.012, 0.12, 1.1, 11], "600 K": [0.011, 0.11, 1.1, 9.9], "900 K": [0.0097, 0.097, 0.96, 8.8]}, "third": {"300 K": [0.0025, 0.025, 0.22, 0.69], "600 K": [0.0013, 0.013, 0.12, 0.59], "900 K": [0.00084, 0.0083, 0.079, 0.48]}}, "fermi_level_below_the_valence_band_top_eV": {"300 K": [-0.12, -0.06, 0.01, 0.12], "600 K": [-0.3, -0.18, -0.06, 0.11], "900 K": [-0.5, -0.32, -0.14, 0.08]}, "conductivity_mass_in_electron_masses": {"300 K": [2.2, 2.2, 2.3, 2.7], "600 K": [2.6, 2.6, 2.6, 3.1], "900 K": [3.1, 3.1, 3.1, 3.6]}, "seebeck_mass_in_electron_masses": {"300 K": [2.6, 2.6, 2.6, 2.1], "600 K": [2.3, 2.3, 2.3, 1.9], "900 K": [2.0, 2.0, 2.0, 1.7]}, "highest_power_factor_over_relaxation_time_1e10_W_per_m_K2_s": {"300 K": 7.3, "600 K": 13, "900 K": 15}, "doping_at_that_power_factor_per_cm3": {"300 K": 3e+20, "600 K": 4e+20, "900 K": 5e+20}, "seebeck_coefficient_at_that_power_factor_microvolt_per_K": {"300 K": 155, "600 K": 176, "900 K": 186}, "gap_of_these_bands_eV": 3.91}, "ground_state": {"method": "r²SCAN+rVV10", "program": "dft", "energy_above_hull_meV_per_atom": 109, "magnetic_order": "none"}, "notes_on_the_results": {"notes": ["The bands are r²SCAN's, corrected by a fit to HSE06's own levels at 38 k-points. Near the edges the fit misses a point that is left out of it by about 1 meV, on average.", "The bands have a gap of 3.91 eV, against a gap of 3.02 eV in r²SCAN with spin–orbit coupling.", "Within 0.3 eV of their top, the valence bands have maxima at the zone-boundary point k = (0.5, 0, 0) (one valley). Here k is in the reciprocal axes of the conventional cell. Valleys with a barrier of under 15 meV between them count as one.", "The values without an axis are for grains of all orientations side by side. In so low a symmetry the axes are the conductivity's principal ones, which are found anew at each doping and temperature. It can conduct under 5% as well along the third as it does at best, so the coefficient there is of little use.", "The remaining notes are on the crystal's structure and ground state.", "Its volume ends 6% smaller than in the measured structure from which it began."]}, "run_times": {"this_property": ["r²SCAN single point (24 atoms, 36 k-points): 11 s on 4 vCPUs (AMD EPYC).", "r²SCAN single point (24 atoms, 175 k-points): 17 s on 16 vCPUs (AMD EPYC).", "r²SCAN single point with band energies, 3 runs (24 atoms, 36 k-points): from 8 s (bands at 45 k-points) to 13 s (bands at 150 k-points) on 16 vCPUs (AMD EPYC), summing to 29 s.", "r²SCAN+SOC single point with band energies, 5 runs (24 atoms, 36 k-points): from 16 s (bands at 8 k-points) to 50 s (bands at 88 k-points) on 16 vCPUs (AMD EPYC), summing to 2.9 min.", "Gaussian-process model of a hybrid's correction to the bands, 3 runs: 1 s each on 4 vCPUs (Intel Xeon), summing to 3 s.", "HSE06+SOC single point with band energies, 2 runs (24 atoms, 12 k-points, light settings): 1.9 min (bands at 12 k-points) and 2.1 min (bands at 18 k-points) on 16 vCPUs (AMD EPYC).", "BoltzTraP2, band interpolation and Boltzmann transport (24 atoms, 4 bands, 243 irreducible k-points): 3 s on 4 vCPUs (Intel Xeon).", "BoltzTraP2, band interpolation and search for valleys (24 atoms, 4 bands, 243 irreducible k-points): 2 s on 4 vCPUs (Intel Xeon).", "Together these used 2.0 vCPU-hours."]}}